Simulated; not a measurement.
{"step": "Al(CH3)Cl* → Al(CH3)* + Cl*", "face": "RuAl(110)", "about": "Part of a network of reactions for the thermal atomic layer deposition of RuAl on itself. The slab was cut from the crystal at rev-vdW-DF2's lattice (a = 2.993 Å), and is 6.3 Å thick, with its lowest 50% of atoms held and Al and Ru outermost. In rev-vdW-DF2 its surface energy is 42% above that of the lowest face that was tried, (100), at chemical potentials midway between those of the film's equilibria with its two neighbouring solids. In rev-vdW-DF2's tests of this slab with Cl, CO and an adatom, a finer k-mesh than the energies' moved an energy of adsorption by up to 0.007 eV (0.4%), a wider cell (where the site was the same) by 0.01 eV (0.6%), and more held layers by 0.05 eV (2.7%), where the percentages are of those energies' mean size. The clean slab has no moment in rev-vdW-DF2, but r²SCAN+rVV10 has a magnetic state that is 1 meV an atom lower, which isn't used.", "method": "Plane-wave PAW DFT in our DFT code. rev-vdW-DF2 made the structures and vibrations, from starts that learned potentials proposed, and r²SCAN+rVV10, optB88-vdW and RPBE are single points on those structures. optB88-vdW is close kin to rev-vdW-DF2, so their agreement shows little, and RPBE has no dispersion, so it binds large fragments too weakly. A star marks what is adsorbed. Each fragment is alone in its cell on a clean face, where a film that grows is crowded and rough. Energies are electronic, with no zero-point energy unless they say so. The slab is Al32Ru32, with its lowest 32 atoms held, in a cell of 1.01 nm² by 25 Å, with a dipole correction. Its k-mesh is 2×2 shifted for structures and 3×3 for energies, which are extrapolated from a Gaussian smearing of 0.2 eV. Each energy had a search for lower electronic states. rev-vdW-DF2's also tested for a magnet, and the other methods have spin only where it found one. Wavenumbers are with the slab held still, so by the reduced mass the stretch of a bond to one of its atoms is too low, by up to about half where that atom is much the lighter. Reactants and products are each at their lowest found, and apart, from runs that aren't among those timed here. Atoms count as bonded within 1.22 times the sum of their covalent radii plus 0.1 Å, and hollows of different stacking aren't told apart.", "search": "The learned potential PET-MAD began 18 scans and 40 guesses with the bonds half made, and refined the lowest, which it also tried at 24 other places. Another learned potential climbed from 32 copies of the lowest tops. DFT tried 4 of the lowest paths, and a lower one may exist. Moves between sites and conformers are taken to be faster than the step. One calculator jumped between all these structures, which is the likely cause of any warning on its trajectory's energy.", "known_errors": ["Against 15 barriers of small molecules on Ru, Rh, Ir and NiAl, derived from measurements (three are those of functionals that match molecular beams, one of them RPBE), the mean absolute error was 0.41 eV (46% of the mean size) in rev-vdW-DF2, 0.50 (55%) in r²SCAN+rVV10, 0.35 (39%) in optB88-vdW and 0.16 (18%) in RPBE. On average rev-vdW-DF2 put the 7 from the gas 0.56 eV (77%) too low, the 5 splittings on the surface 0.29 eV (31%) too low and the 3 recombinations 0.28 eV (22%) too high. In rev-vdW-DF2, 29 differences between them of over 0.2 eV (0.87 on average) were 58% off, and 86% had the right sign. So rev-vdW-DF2 missed our pass mark (0.2 eV and 25%, with differences under 50% off and 85% right in sign). RPBE met it. Trends between faces are barely tested. No measured case had a halogen, a precursor or a large ligand, or was on Mo or a silicide.", "In all 26 whole reactions that were checked against tabulated enthalpies (of metal halides, carbonyls and RuO₄), all four methods put the way from the gaseous precursor to the film too far uphill, by a mean 1.6 to 1.9 eV a molecule (47% to 57% of the mean size). Their spread doesn't show this error, and how it's shared among the steps is unknown.", "A random 162 steps were searched again on PET-MAD alone, about three times as hard and from another seed. In rev-vdW-DF2 its top was over 0.1 eV lower (about 14% of a typical barrier) in 24, and that much higher in 11. Only 10 of the lower ones were converged saddles that lead to the products, and those were at most 0.5 eV lower.", "As a test of the program alone, VASP made r²SCAN+rVV10 single points on the same structures for 1099 steps of smaller fragments without spin. Its barriers differed from our DFT code's by a mean 0.004 eV (0.6% of their mean size), and by at most 0.03."], "outcome": "The top is a saddle that was converged on DFT's forces, with a negative curvature along its mode. DFT relaxations from its two sides gave the structures before and after it. Those could stop at 0.05 eV/Å, so either may be a shelf and no true minimum.", "top_above_the_reactants_eV": {"rev-vdW-DF2": 0.08, "r²SCAN+rVV10": 0.09, "optB88-vdW": 0.09, "RPBE": 0.12, "range": "0.04 eV, of values near zero (0.01 eV without RPBE)"}, "reaction_energy_eV": {"rev-vdW-DF2": -0.1, "r²SCAN+rVV10": -0.11, "optB88-vdW": -0.05, "RPBE": 0.01, "range": "0.12 eV, of values near zero (0.06 eV without RPBE)", "signs": "too near zero to tell"}, "rates": {"about": "By transition-state theory, at kT/h over the highest in free energy of the top and the two sides, with no tunnelling, diffusion or count of equivalent paths. Where two fragments meet, a constant is per site, and is to be multiplied by both coverages. The adsorbate's atoms vibrate harmonically on a rigid slab, with imaginary modes and those under 50 cm⁻¹ raised to that, which understates the entropy of what is loosely bound.", "°C": [200, 300, 400], "forward": {"rev-vdW-DF2_zero_point_change_to_the_top_eV": -0.01, "rev-vdW-DF2_prefactor_over_the_top_at_300_°C_per_s": "1.9e+12", "log10_rate_constant_per_s": {"rev-vdW-DF2": [11.5, 11.7, 11.8], "r²SCAN+rVV10": [11.3, 11.5, 11.6], "optB88-vdW": [11.3, 11.5, 11.6], "RPBE": [11.1, 11.3, 11.5], "range": [0.4, 0.4, 0.3], "range_without_RPBE": [0.2, 0.2, 0.2]}}, "backward": {"rev-vdW-DF2_zero_point_change_to_the_top_eV": 0.0, "rev-vdW-DF2_prefactor_over_the_top_at_300_°C_per_s": "2.7e+12", "log10_rate_constant_per_s": {"rev-vdW-DF2": [10.5, 10.9, 11.1], "r²SCAN+rVV10": [10.3, 10.6, 10.9], "optB88-vdW": [10.9, 11.2, 11.4], "RPBE": [11.3, 11.5, 11.6], "range": [1.0, 0.9, 0.7], "range_without_RPBE": [0.6, 0.6, 0.5]}}}, "in_rev-vdW-DF2": {"apart": {"Al(CH3)Cl*": "Al to 2 Al and 2 Ru; Cl to 1 Ru", "Al(CH3)*": "Al to 2 Al and 2 Ru", "Cl*": "Cl to 1 Al and 2 Ru"}, "along_the_path": {"before": {"eV_against_the_top_on_the_structures_mesh": -0.08, "parting_Al1–Cl6_Å": 2.27, "bonded": "Al to 2 Al and 2 Ru; Cl to 1 Ru"}, "top": {"eV_against_the_top_on_the_structures_mesh": 0.0, "parting_Al1–Cl6_Å": 2.59, "bonded": "Al to 2 Al and 2 Ru; Cl to 1 Ru"}, "after": {"eV_against_the_top_on_the_structures_mesh": -0.23, "parting_Al1–Cl6_Å": 3.29, "bonded": "Al to 2 Al and 2 Ru; Cl to 2 Ru"}}, "at_the_top": {"bonds_to_the_slab_Å": {"Al1–Ru(s)": [2.49, 2.5], "Al1–Al(s)": [2.91, 2.91], "Cl6–Ru(s)": [2.45]}, "own_bonds_Å": {"Al1–C2": 1.96, "C2–H3": 1.1, "C2–H4": 1.1, "C2–H5": 1.1, "Al1–Cl6": 2.59}, "bader_charge_e": 0.53, "bader_charges_e": {"Al1": 1.82, "C2": -0.72, "H3": 0.02, "H4": 0.02, "H5": 0.01, "Cl6": -0.62}, "work_function_eV": {"clean": 4.91, "with_it": 4.87}, "d_band_centre_of_the_bonded_atoms_when_clean_eV": -0.83, "largest_move_of_a_slab_atom_Å": 0.17, "wavenumbers_cm-1": "89i 33 49 106 119 152 169 231 249 625 636 666 1159 1389 1396 2942 3015 3032", "structure_Å": "Al1 0.00 0.00 1.99; C2 0.27 0.42 3.88; H3 0.78 -0.41 4.39; H4 -0.70 0.58 4.38; H5 0.88 1.33 4.00; Cl6 -1.46 -2.10 2.38; Al(s) -1.73 1.16 -0.03; Al(s) 1.68 -1.25 -0.03; Ru(s) 0.88 1.23 0.01; Ru(s) -0.94 -1.34 0.11"}}, "run_times": ["a search for a fragment's poses with the learned potential PET-MAD (70 atoms): 335 s on 16 vCPUs (AMD EPYC).", "a search for a step's saddles with the learned potential PET-MAD (70 atoms): 517 s on 16 vCPUs (AMD EPYC).", "rev-vdW-DF2 search for a saddle and its ends in our DFT code, with the learned potential PET-MAD choosing the steps, 2 runs (70 atoms): 231 to 529 s each on 16 vCPUs (AMD EPYC).", "rev-vdW-DF2 relaxation of a slab in our DFT code (64 atoms): 22 s on 16 vCPUs (AMD EPYC).", "rev-vdW-DF2 single point on a slab in our DFT code, with a search for lower electronic states, 3 runs (64 to 70 atoms): 15 to 615 s each on 16 vCPUs (AMD EPYC, Intel Xeon).", "r²SCAN+rVV10 single point on a slab in our DFT code, with a search for lower electronic states, 2 runs (64 to 70 atoms): 101 to 202 s each on 16 vCPUs (AMD EPYC, Intel Xeon).", "optB88-vdW single point on a slab in our DFT code, with a search for lower electronic states, 2 runs (64 to 70 atoms): 29 to 36 s each on 16 vCPUs (AMD EPYC).", "RPBE single point on a slab in our DFT code, with a search for lower electronic states, 2 runs (64 to 70 atoms): 24 to 101 s each on 16 vCPUs (AMD EPYC, Intel Xeon).", "searches for saddles and their ends with a learned potential, and not DFT (70 atoms): 25 s on one shared H100.", "rev-vdW-DF2 force constants of an adsorbate by finite differences in our DFT code (70 atoms): 488 s on 16 vCPUs (AMD EPYC)."]}